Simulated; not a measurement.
{"formula": "Zr2O", "space_group": "P-31m", "property": "optical response and colour of a metal", "method": {"name": "r²SCAN", "program": "dft", "known_error": "In our tests on 21 metals, its reflectance near 633 nm missed the measured one by 4 percentage points in the median, but by 19 to 28 in copper, TiN and AuAl₂, and in an earlier test by 38 in VN."}, "notes": ["The spectrum is that of independent particles, without local fields or spin–orbit coupling. The free electrons' damping isn't calculated, but taken as 0.1 eV. The transitions between bands are smeared by 0.1 eV, and their lifetimes, which would smooth peaks and dips, are left out.", "A reflectance is a flat surface's at normal incidence, and the colour is that of its mirror reflection in daylight. They and ε are means over polarisations. The film is free-standing and has that mean ε, and the sunlight is AM1.5G. The sphere is far smaller than the wavelength, and a value for a range is a mean over photon energy.", "The lowest plasmon is taken as the first energy at which ε₁ rises through zero with an ε₂ under 2, or under 5 if that zero is sharp. The strongest peak of energy loss can lie far higher."], "caution": "The crystal's structure or ground state is in some doubt; see the notes after the results.", "values": {"unscreened_plasma_energy_of_free_electrons_eV": 2.55, "least_unscreened_plasma_energy_over_polarisations_eV": 1.96, "polarisation_of_plasmon_and_onset": "along c", "lowest_plasmon_eV": 7.52, "interband_onset_eV": null, "reflectance_percent": {"450 nm": 47, "550 nm": 49, "633 nm": 49, "650 nm": 49}, "permittivity_at_633_nm": {"ε1": 6.6, "ε2": 19}, "interband_ε2": {"0.5 eV": 30, "0.75 eV": 33, "1 eV": 27, "1.25 eV": 21, "1.5 eV": 22, "2 eV": 19, "3 eV": 15, "5 eV": 8.5}, "colour_CIELAB": {"L*": 76, "a*": -1, "b*": 2, "C*": 2}, "sunlight_absorbed_by_an_opaque_piece_percent": 49, "daylight_through_a_10_nm_film_percent": 24, "width_of_hyperbolic_range_eV": 0.0, "absorption_of_a_small_sphere_in_water_um2_per_um3": {"400 to 700 nm": 13, "700 to 1350 nm": 4.8}, "mean_interband_ε2_from_800_to_2500_nm": 27}, "structure": {"cell": {"a": 5.628, "c": 5.213}, "sites": [["Zr", "6k", 0.3331, 0, 0.2467], ["O", "1a", 0, 0, 0], ["O", "2d", "1/3", "2/3", 0.5]], "relaxed_in": "r²SCAN", "starting_structure": "a calculated one from the Open Quantum Materials Database"}, "ground_state": {"method": "r²SCAN", "program": "dft", "energy_above_hull_meV_per_atom": 0, "magnetic_order": "none"}, "notes_on_the_results": {"notes": ["The free electrons' plasma energy is 2.55 eV (2.0 across c and 3.4 along c). The plasmon is given for light polarised along c, where the crystal conducts best. That polarisation's ε₁ first rises through zero at 0.48 eV, but with an ε₂ of 46 that is too damped to count as a plasmon. The lowest zero that is sharp, or has little loss, is the plasmon at 7.52 eV. By axis, the lowest plasmons are: none under 8 eV (a zero at 0.30 eV is too damped) across c and 7.52 eV (a zero at 0.48 eV is too damped) along c.", "Up to 8 eV, the mean ε₂ of the transitions between bands has a local peak of 34 at 0.8 eV. For light polarised along c, the ε₂ of the transitions between bands is already over 1 at 0.3 eV, the lowest energy that is looked at, so no onset is given. A clear window, in which it stays under 1 just above the plasmon, is looked for only where the plasmon lies under 5 eV.", "At 633 nm, depending on the polarisation, it reflects 48% across c and 52% along c, a contrast of 5 points by the unrounded values.", "The absorption of a small sphere of it in water has no strong, clear peak between 0.5 and 5 eV, but rises to 58 μm² per μm³ by 5 eV. The sphere's plasmon needs ε₁ near −3.5 and a small ε₂.", "From 2.35 eV to 3.94 eV, ε₁ is negative for one polarisation and positive for another, and that is the widest of several such stretches. But to count as hyperbolic it has to be larger in size than ε₂ in both, and no such range is 0.05 eV wide. Within that stretch it comes nearest at 2.88 eV, where ε is 5.1 + 15i across c and −2.3 + 14i along c.", "The remaining notes are on the crystal's structure and ground state.", "Only estimates put some other structures of this formula higher, so one may still be lower. They rest partly on a stored DFT result in the DFT code's r²SCAN, and partly on structures that a learned potential relaxed, and DFT didn't."]}, "run_times": {"this_property": ["r²SCAN single point with independent-particle optics (9 atoms, 576 k-points, 120 bands, k·p interpolation between the k-points): 92 s on 4 vCPUs (AMD EPYC)."]}}